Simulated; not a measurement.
{"formula": "Sc3Au2Zn9", "space_group": "Immm", "property": "Bader charges", "method": {"name": "r²SCAN, with Bader's analysis of the density", "program": "our DFT code", "known_error": "In our tests on over 100 crystals, our DFT code's and VASP's mean charges of an element differed by 0.01 e in the median, and by about 0.3 e at most, in perchlorates, where our DFT code's match a calculation with all the electrons."}, "notes": ["Sites are numbered by element in the order of the structure's list, and are given only where an element's atoms differ by 0.05 e or more.", "A Bader charge is not an oxidation state: in a salt it's usually smaller, and in an alloy it also counts how the atoms share the space.", "Our own script averages the atoms' charges, and gives any maximum of the density on a bond between two like atoms of a non-metal or metalloid to those atoms.", "Electrons between the atoms, as in an electride, count as an atom's unless the density has a maximum there.", "The values leave out spin–orbit coupling."], "caution": "The crystal's structure or ground state is in some doubt; see the notes after the results.", "values": {"mean_charges_e": {"Sc": 1.56, "Au": -1.08, "Zn": -0.28}, "charges_of_unlike_sites_e": {"Zn1": 0.23, "Zn2": -0.2, "Zn3": -0.49}, "mean_basin_volumes_Å3": {"Sc": 12.1, "Au": 22.6, "Zn": 16.8}}, "structure": {"cell": {"a": 4.22, "b": 9.506, "c": 11.583}, "sites": [["Sc", "2a", 0, 0, 0], ["Sc", "4i", 0, 0, 0.2876], ["Au", "4h", 0, 0.165, 0.5], ["Zn", "2d", 0.5, 0, 0.5], ["Zn", "8l", 0, 0.2723, 0.1461], ["Zn", "8l", 0, 0.373, 0.3528]], "relaxed_in": "r²SCAN", "starting_structure": "a calculated one from the Alexandria database"}, "ground_state": {"method": "r²SCAN", "program": "our DFT code", "energy_above_hull_meV_per_atom": 50, "magnetic_order": "none"}, "notes_on_the_results": {"notes": ["The remaining notes are on the crystal's structure and ground state.", "Started from a learned potential's guess instead, DFT relaxes the crystal into another form, with space group Immm and 16.45 Å³ per atom, which is 10 meV per atom lower, and which the energy above the hull doesn't count."]}, "run_times": {"this_property": ["Our DFT code, r²SCAN single point with Bader charges (14 atoms, 432 k-points): 26 s on 16 vCPUs (Intel Xeon)."]}}